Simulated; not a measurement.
{"formula": "IrPd2Zn4", "space_group": "I4/mmm", "property": "orbital make-up of the electronic states", "method": {"name": "r²SCAN, with Löwdin's projections of the states", "program": "our DFT code", "known_error": "In our tests on 61 crystals, our DFT code and VASP agreed within 0.05 eV on a centre and 1 point on a share nine times in ten, but another choice of orbitals often changes a share by 10 to 60% of itself, and typically moves a centre by 0.1 eV, or by 0.3 for an early metal's d and 0.7 for a metal's p."}, "notes": ["Our DFT code projects the states on free atoms' orbitals, made orthogonal by Löwdin's method, and our own script averages over energy, so counts and shares are approximate.", "A shell's centre is the mean energy of the middle 80% of its filled states, over all its element's atoms, and its marks are the means around their 10% and 90% points. Its count includes its share of the bonds, so a formally empty shell has one too.", "In our tests against measurement (in arXiv:1505.05245 and arXiv:2007.11150), r²SCAN put the d states of Zn and Cd 1.6 to 3.2 eV too high.", "Energies are from the Fermi level, and states are counted down to −12 eV, or −17 for Zn 3d. A shell may have gaps between its marks, so its centre is a mean and needn't be a level. Weight in a distant band can pull a mark far out, and the centre too.", "Densities of states are of both spins, and are converged to about 5%, except beside narrow peaks and in dips. Those at the Fermi level are averaged over about 0.1 eV, so beside a steep edge they take in its tail.", "These states are calculated without spin–orbit coupling, which would split Ir 5d."], "caution": "Some of these results are doubtful; see the notes after them.", "values": {"filled_shells": {"Ir 5d": {"electrons_per_atom": 8.6, "centre_eV": -2.58, "lower_mark_eV": -5.6, "upper_mark_eV": -1.3}, "Pd 4d": {"electrons_per_atom": 9.6, "centre_eV": -3.36, "lower_mark_eV": -5.6, "upper_mark_eV": -1.8}, "Zn 3d": {"electrons_per_atom": 10.0, "centre_eV": -7.3, "lower_mark_eV": -7.7, "upper_mark_eV": -6.5}}, "states_at_the_fermi_level_per_eV_per_atom": 0.26, "mean_states_per_eV_per_atom_in_ranges_from_the_fermi_level": {"−1.5 to 0 eV": 0.38, "−0.3 to 0 eV": 0.24, "0 to 0.3 eV": 0.31, "0 to 1.5 eV": 0.26}, "shares_at_the_fermi_level_percent": {"Pd 4d": 18, "Ir 5d": 13, "Zn 3d": 2, "the rest": 68}, "states_at_the_fermi_level_per_eV_per_atom_of_its_element": {"Ir 5d": 0.23, "Pd 4d": 0.16, "Zn 3d": 0.008}}, "structure": {"cell": {"a": 5.829, "c": 6.248}, "sites": [["Ir", "2a", 0, 0, 0], ["Pd", "4c", 0, 0.5, 0], ["Zn", "8f", 0.25, 0.25, 0.25]], "relaxed_in": "r²SCAN", "starting_structure": "a calculated one from the Alexandria database"}, "ground_state": {"method": "r²SCAN", "program": "our DFT code", "energy_above_hull_meV_per_atom": 26, "magnetic_order": "none"}, "notes_on_the_results": {"notes": ["Within 1.5 eV of the Fermi level the density of states, per eV and atom and averaged over about 0.1 eV, is highest (1.10) at the lower end of that range. Within 1.5 eV of the Fermi level it is lowest (0.11) at +0.70 eV.", "The rest of the states lies in shells that aren't named, such as most elements' outer s, or in no orbital, as between the atoms. At the Fermi level it is so large that the named shells are a poor description. Most metals' empty p shells aren't projected on, so their neighbours' counts and shares take in part of that weight."]}, "run_times": {"this_property": ["Our DFT code, r²SCAN single point with density of states (7 atoms, 9×9×9 k-mesh, 16×16×16 k-mesh for the density of states): 13 s on 16 vCPUs (AMD EPYC)."]}}